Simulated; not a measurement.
{"film": "amorphous Si₃N₄", "guest": "Tl", "charge": "+1", "method": "Plane-wave PAW DFT in our DFT code, at Γ, in fixed periodic cells with one added atom of the guest. Many starts were proposed by a learned potential, and r²SCAN found every structure here, with a cutoff of 330 eV, coarse grids and a held total spin. Energies are single points at those structures, with a free spin and the program's search for lower electronic states, in r²SCAN, r²SCAN+rVV10 and PBEsol at 570 eV, and in HSE06 and DD-PBE0 at 510 eV. (The cutoffs are smooth, and the program's warnings quote their upper ends, 10% higher.) Another method may prefer another site, spin or path than r²SCAN's. DD-PBE0 is PBE0 with 1/ε∞ of exact exchange, here 0.24. A full shell with a wide gap was tested for a magnetic state only in r²SCAN. There is no spin–orbit coupling, and no thermal or zero-point term. A cell's highest filled and lowest empty Kohn–Sham levels are given where they lie at the guest, shifted for its images, which can put them outside the gap.", "cells": "The film is modelled by 6 periodic cells, with no surface, which were chosen from 32 for a low energy, a wide gap and few dangling bonds. First learned NEP potentials quenched them from the melt at a median rate of about 20 K/ps and a chosen density, with springs against gas molecules, and the learned PET-MAD-S 1.6 annealed those. r²SCAN, in an earlier build of our DFT code, then aged each by keeping whichever of over 100 local disturbances lowered it, and r²SCAN+rVV10 relaxed it to zero stress. This record uses 4 of them.", "check_against_measurements": "This film and charge haven't been checked. In the method's main check, which it missed, singly charged ions' barriers in SiO₂ and As₂Se₃ were about a quarter too low. Six looser comparisons were from 56% too low to 31% too high, and four disputed or doubtful measurements were missed by factors of 2 to 9.", "known_errors": "Cells' barriers scatter by a median 21% of their mean. A missed chain leaves a barrier too high, and a missed site too low. Searched twice as hard from another seed, 11 barriers under 2.8 eV moved by a mean of 7% (37% at worst). Higher ones are usually too high: 11 moved by a mean of 12% (39% at worst), mostly downwards. The RPA, at r²SCAN's structures, differed from 113 full shells' barriers by a mean of 4%, and VASP's r²SCAN from 14 barriers by 1%. In cells four times as large, 9 barriers at charge +1 moved by a mean of 1.4%, and 3 other saddles weren't found again. Real films have rarer and deeper traps, and other defects, than a few small cells do.", "film_alone": {"atoms_in_a_cell": {"N": 64, "Si": 48}, "density_g_per_cm3": 3.08, "r²SCAN_permittivity_at_Γ_as_a_median_of_three_cells": {"static": 8.44, "optical": 4.11}, "gap_at_Γ_eV": {"r²SCAN": 3.44, "r²SCAN+rVV10": 3.4, "PBEsol": 2.91, "HSE06": 4.31, "DD-PBE0": 4.98}, "flaws_summed_over_these_cells": {"N with 4 bonds": 14, "N with 2 bonds": 8, "Si with 5 bonds": 6}}, "definitions": "A cell's barrier is the highest top on the lowest chain of hops found that takes the guest from its lowest site to a site at least 10 Å away, and counts from the lowest site. The search, in r²SCAN, pulled the guest from the low sites in many directions, ran elastic bands between some of them, converged the saddles that mattered, and relaxed to both sides of each. The other methods were run only at the first site and r²SCAN's one or two highest tops, so they can miss their own highest. It's that atom's own barrier, with no field and no other defect. The charge is the whole cell's, and the barrier has no correction for its images. The film's strain energy is that of its atoms as they stand, with the guest taken away, over the untouched film. Its lasting change compares the last site with the first, each emptied and relaxed. Two of the film's atoms count as bonded up to 0.33 Å over their covalent radii's sum, unless both are Si, Ge, B or P and they share two or more N, O or C neighbours. A bond is listed as broken or made only if their distance also changes by over 0.5 Å, and a metal's contacts with metals, Si or Ge aren't listed.", "this_charge's_mean_energy_over_the_stablest_at_mid-gap_eV": {"r²SCAN": 0.0, "HSE06": 0.0}, "methods_spread_percent_of_r²SCAN's": 9, "methods_agree_on_the_cells'_order": true, "by_cell": {"cell 1": {"search": "4 paths that a learned potential proposed, 556 pulls (84 of them drawing together atoms of the film that had lost a bond) and 13 bands met 109 sites and 39 converged saddles, in 13,924 force calls, of which the last 7,453 gained little or nothing.", "r²SCAN": {"lowest_site": {"film's_bonds_changed": {"broken": {"Si–N": 6}, "made": {"Si–N": 9}}, "neighbours_Å": "N 2.65", "guest's_Bader_charge_e": 0.68, "cell's_moment_μB": 0, "film's_strain_energy_eV": -0.21, "atoms_within_3.6_Å_of_the_guest_xyz": "N -1.27 2.03 -1.15; N 0.99 2.12 1.63; N 2.05 1.75 -0.98; N -1.42 -2.40 -0.90; N 0.14 0.65 -2.90; N 2.52 -1.49 0.69; N 0.11 -2.53 1.64; N 1.18 -0.30 2.89; Si 1.58 -1.80 2.15; Si -2.72 1.15 -1.31; N -3.27 -0.26 -0.45; Si -0.25 -3.31 0.14; Si 1.59 2.91 0.23; Si 1.72 1.18 -2.60; Si -2.82 -1.90 0.02; N -2.60 -1.69 1.73; Si -0.51 2.56 2.45"}, "highest_top": {"distance_from_the_lowest_site_Å": 9.1, "film's_bonds_changed_since_then": {"broken": {"Si–N": 10}, "made": {"Si–N": 6}}, "neighbours_Å": "N 2.56, N 2.68, N 2.69, Si 2.72, N 2.75, Si 2.79", "guest's_Bader_charge_e": 0.62, "cell's_moment_μB": 0, "film's_strain_energy_eV": 3.67, "atoms_within_3.6_Å_of_the_guest_xyz": "N -2.12 -0.44 1.35; N -1.87 -1.20 -1.50; N -1.13 1.65 -1.78; Si -1.06 0.09 -2.50; N 2.60 -0.84 0.35; N 0.52 2.53 1.02; Si 1.75 -1.04 1.92; N 1.92 1.74 -1.20; N 0.19 -1.90 2.14; N 1.35 0.51 2.59; N 0.65 -0.06 -2.95; Si -2.92 -0.79 -0.19; Si 0.86 2.97 -0.60; Si 3.10 0.77 -0.28; Si -1.36 -1.24 2.69; N 1.26 -2.62 -1.65; Si 1.92 2.01 2.00"}, "hops": [{"top_eV": 3.38, "neighbours_at_the_top_Å": "N 2.40, N 2.45, N 2.48", "next_site_eV": 2.65, "neighbours_there_Å": "N 2.33, N 2.42, N 2.63, N 2.69, Si 2.74, Si 2.87", "guest_moves_Å": 4.7, "film's_largest_move_Å": 0.2}, {"top_eV": 3.64, "neighbours_at_the_top_Å": "N 2.40, N 2.43, N 2.53, Si 2.78", "next_site_eV": 2.62, "neighbours_there_Å": "N 2.47, N 2.53, N 2.62, N 2.69, N 2.71, Si 2.74", "guest_moves_Å": 0.3, "film's_largest_move_Å": 1.6, "lesser_sites_passed": 1}, {"top_eV": 4.68, "neighbours_at_the_top_Å": "N 2.41, N 2.42, N 2.47, N 2.51, Si 2.66", "next_site_eV": 3.84, "neighbours_there_Å": "N 2.16, N 2.24, N 2.35, Si 2.58, N 2.67", "guest_moves_Å": 2.0, "film's_largest_move_Å": 2.3}, {"top_eV": 4.53, "neighbours_at_the_top_Å": "N 2.31, N 2.41, N 2.56, N 2.73", "next_site_eV": 2.88, "neighbours_there_Å": "N 2.62, N 2.65, N 2.66", "guest_moves_Å": 2.3, "film's_largest_move_Å": 1.2, "lesser_sites_passed": 5}, {"top_eV": 3.86, "neighbours_at_the_top_Å": "N 2.41, N 2.46, N 2.51, N 2.66", "next_site_eV": 3.01, "neighbours_there_Å": "N 2.49, N 2.60, N 2.62, N 2.66, Si 2.70, N 2.73, Si 2.76, Si 3.03", "guest_moves_Å": 3.7, "film's_largest_move_Å": 0.9, "lesser_sites_passed": 2}, {"top_eV": 5.49, "neighbours_at_the_top_Å": "N 2.56, N 2.68, N 2.69, Si 2.72, N 2.75, Si 2.79", "next_site_eV": 4.86, "neighbours_there_Å": "N 2.15, Si 2.46, N 2.71, N 2.72", "guest_moves_Å": 2.3, "film's_largest_move_Å": 1.7, "lesser_sites_passed": 1}], "film's_bonds_changed_at_the_end": {"broken": {"Si–N": 10}, "made": {"Si–N": 8}}, "lasting_change_in_the_film_eV": 3.4}}, "cell 2": {"search": "3 paths that a learned potential proposed, 266 pulls and 32 bands met 68 sites and 19 converged saddles, in 8,002 force calls, of which the last 4,647 gained little or nothing.", "r²SCAN": {"lowest_site": {"film's_bonds_changed": "none", "neighbours_Å": "N 2.44, N 2.61, N 2.62, Si 2.85", "guest's_Bader_charge_e": 0.61, "cell's_moment_μB": 0, "highest_filled_level": {"over_the_film's_valence_edge_eV": -0.22, "share_on_the_guest": 0.27}, "film's_strain_energy_eV": 0.64, "atoms_within_3.6_Å_of_the_guest_xyz": "N -1.85 0.47 1.52; N -1.13 -1.51 -1.80; N 0.28 1.37 -2.21; N 1.45 2.42 0.14; N 2.61 0.28 -1.08; Si 2.60 1.12 0.38; Si 0.50 -2.08 -1.95; N 1.83 -2.10 -0.81; Si -1.59 -1.14 2.17; N 0.01 -1.08 2.82; Si 1.68 0.45 -2.48; N 2.39 0.16 1.89; N -1.69 -2.38 0.94; N 0.37 1.80 2.56; Si 1.05 0.30 3.00; Si -3.14 0.53 0.36; Si 0.62 2.86 -1.34; Si -2.32 -2.20 -0.71; Si -1.38 1.87 2.52; N -0.96 3.32 -0.86; N 1.17 -1.07 -3.20"}, "highest_top": {"distance_from_the_lowest_site_Å": 3.1, "film's_bonds_changed_since_then": {"broken": {"Si–N": 2}, "made": {"Si–N": 3}}, "neighbours_Å": "N 2.20, N 2.59, N 2.60, N 2.65, N 2.67, Si 2.78, Si 2.82", "guest's_Bader_charge_e": 0.59, "cell's_moment_μB": 0, "highest_filled_level": {"over_the_film's_valence_edge_eV": 1.12, "share_on_the_guest": 0.27}, "film's_strain_energy_eV": 4.63, "atoms_within_3.6_Å_of_the_guest_xyz": "N -1.80 -1.23 -0.29; N 1.72 1.93 -0.07; N -0.03 0.96 2.42; N -0.43 -0.30 -2.60; N 2.08 -0.86 -1.44; Si -1.37 -2.15 0.98; Si 1.13 2.01 1.55; N 0.07 -1.90 2.05; Si 2.68 0.65 -0.61; Si -0.81 1.42 -2.50; Si -1.79 -1.52 -1.93; Si 0.55 -0.53 3.13; N -2.08 2.00 -1.45; Si 1.18 -0.76 -2.94; N 3.33 0.06 0.89; Si 0.80 3.39 -0.66; Si -1.56 1.69 2.76"}, "hops": [{"top_eV": 1.91, "neighbours_at_the_top_Å": "N 2.44, N 2.57, N 2.59, Si 2.90", "next_site_eV": 1.6, "neighbours_there_Å": "N 2.44, N 2.57, N 2.58, Si 2.90", "guest_moves_Å": 0.1, "film's_largest_move_Å": 1.7}, {"top_eV": 4.49, "neighbours_at_the_top_Å": "N 2.20, N 2.59, N 2.60, N 2.65, N 2.67, Si 2.78, Si 2.82", "next_site_eV": 2.2, "neighbours_there_Å": "N 2.20, N 2.37, N 2.60, Si 2.60, N 2.65, N 2.74", "guest_moves_Å": 4.7, "film's_largest_move_Å": 0.4}, {"top_eV": 3.07, "neighbours_at_the_top_Å": "N 2.26, N 2.41, N 2.59, N 2.65, Si 2.71", "next_site_eV": 2.48, "neighbours_there_Å": "N 2.34, N 2.42, N 2.58, Si 2.87", "guest_moves_Å": 1.0, "film's_largest_move_Å": 1.1}, {"top_eV": 3.74, "neighbours_at_the_top_Å": "N 2.22, N 2.22, N 2.42, Si 2.42", "next_site_eV": 1.06, "neighbours_there_Å": "N 2.21, N 2.63, N 2.71, Si 2.79, Si 2.96", "guest_moves_Å": 0.9, "film's_largest_move_Å": 2.1, "lesser_sites_passed": 1}, {"top_eV": 4.4, "neighbours_at_the_top_Å": "N 2.22, N 2.34, Si 2.43, N 2.51, N 2.60, N 2.67", "next_site_eV": 1.51, "neighbours_there_Å": "N 2.22, Si 2.47, N 2.49, N 2.61, N 2.67", "guest_moves_Å": 6.4, "film's_largest_move_Å": 1.7, "lesser_sites_passed": 2}, {"top_eV": 4.42, "neighbours_at_the_top_Å": "N 2.31, N 2.36, N 2.40, Si 2.53, Si 2.54, N 2.55, Si 2.65, N 2.66, Si 2.85", "next_site_eV": 1.62, "neighbours_there_Å": "N 2.51, N 2.56, N 2.60, Si 2.61, N 2.62, N 2.63, Si 2.65, N 2.65, Si 2.71", "guest_moves_Å": 3.9, "film's_largest_move_Å": 1.3}], "film's_bonds_changed_at_the_end": {"broken": {"Si–N": 1}}, "lasting_change_in_the_film_eV": 0.0}}, "cell 3": {"search": "4 paths that a learned potential proposed, 287 pulls and 12 bands met 60 sites and 25 converged saddles, in 8,185 force calls, of which the last 4,639 gained little or nothing.", "r²SCAN": {"lowest_site": {"film's_bonds_changed": "none", "neighbours_Å": "N 2.48, N 2.63, N 2.64, Si 2.88, Si 3.12", "guest's_Bader_charge_e": 0.63, "cell's_moment_μB": 0, "highest_filled_level": {"over_the_film's_valence_edge_eV": -0.5, "share_on_the_guest": 0.22}, "film's_strain_energy_eV": 0.48, "atoms_within_3.6_Å_of_the_guest_xyz": "N 1.32 -1.74 1.17; N -0.77 -0.70 -2.42; N -0.90 -0.51 2.43; N -2.30 -1.51 -0.28; Si 0.43 0.50 -2.81; Si 0.05 -1.97 2.19; N 1.79 1.17 -2.13; Si 0.04 1.03 2.88; Si 2.11 2.18 0.76; N 0.75 3.04 0.07; N 1.69 1.42 2.29; N 3.09 0.92 0.03; N -3.15 0.64 0.99; N -0.97 2.26 2.30; Si -0.73 3.26 0.92; Si -3.44 -0.35 -0.43; N -2.04 2.86 -0.21; Si -1.83 -3.05 -0.35; N 1.36 -2.46 -2.21; Si -0.24 -2.34 -2.70; Si -2.68 -0.26 2.39"}, "highest_top": {"distance_from_the_lowest_site_Å": 2.5, "film's_bonds_changed_since_then": {"broken": {"Si–N": 4}, "made": {"Si–N": 2}}, "neighbours_Å": "N 2.17, Si 2.30, N 2.30, N 2.44, N 2.48, Si 2.59", "guest's_Bader_charge_e": 0.48, "cell's_moment_μB": 0, "highest_filled_level": {"over_the_film's_valence_edge_eV": -0.02, "share_on_the_guest": 0.18}, "lowest_empty_level": {"over_the_film's_valence_edge_eV": 2.17, "share_on_the_guest": 0.1}, "film's_strain_energy_eV": 7.32, "atoms_within_3.6_Å_of_the_guest_xyz": "N -0.70 1.88 -0.84; Si -0.14 0.51 2.24; N 1.61 -0.91 -1.37; N -0.76 -1.99 -1.20; N 0.99 1.67 1.54; Si 0.26 -1.08 -2.34; Si -1.79 1.09 -1.74; Si 2.35 -1.55 0.04; N 1.11 -2.52 0.96; N -0.55 -1.07 2.69; N -0.84 0.13 -2.85; Si 0.58 2.66 -1.63; N -2.91 -0.12 -1.26; N 3.07 -0.18 0.83; Si 0.07 -3.28 -0.34; Si -2.38 -1.75 -1.58; Si 2.65 1.29 1.70; N 2.18 2.41 -1.32; Si -0.01 3.00 1.96"}, "hops": [{"top_eV": 4.69, "neighbours_at_the_top_Å": "N 2.37, N 2.44, N 2.52, Si 2.54, N 2.59", "next_site_eV": 2.61, "neighbours_there_Å": "N 2.60, N 2.66, N 2.67", "guest_moves_Å": 0.5, "film's_largest_move_Å": 3.1, "lesser_sites_passed": 2}, {"neighbours_at_the_top_Å": "N 2.17, Si 2.30, N 2.30, N 2.44, N 2.48, Si 2.59", "next_site_eV": 3.24, "neighbours_there_Å": "N 2.45, N 2.52, N 2.58, N 2.63, N 2.63, Si 2.70", "guest_moves_Å": 6.3, "film's_largest_move_Å": 2.9, "lesser_sites_passed": 4}, {"top_eV": 4.38, "neighbours_at_the_top_Å": "N 2.44, N 2.50, N 2.63, N 2.65, N 2.65, Si 2.72", "next_site_eV": 2.95, "neighbours_there_Å": "N 2.44, N 2.50, N 2.66, N 2.69, N 2.70, N 2.72, Si 2.73, Si 2.84", "guest_moves_Å": 0.3, "film's_largest_move_Å": 1.5, "lesser_sites_passed": 1}, {"top_eV": 5.12, "neighbours_at_the_top_Å": "N 2.29, N 2.38, N 2.49, N 2.56, N 2.63, N 2.65, Si 2.67", "next_site_eV": 4.18, "neighbours_there_Å": "N 2.31, N 2.42, N 2.60, N 2.69, Si 2.73, Si 2.86", "guest_moves_Å": 3.7, "film's_largest_move_Å": 0.4}, {"top_eV": 7.66, "neighbours_at_the_top_Å": "N 2.25, Si 2.45, N 2.46, N 2.48, Si 2.61, N 2.66, N 2.72, N 2.74, Si 2.79", "next_site_eV": 5.8, "neighbours_there_Å": "N 2.30, N 2.52, Si 2.54, N 2.57, N 2.58, Si 2.69", "guest_moves_Å": 2.6, "film's_largest_move_Å": 1.4, "lesser_sites_passed": 1}, {"top_eV": 8.09, "neighbours_at_the_top_Å": "N 2.27, N 2.30, Si 2.47, Si 2.56, N 2.58, N 2.66, N 2.73", "next_site_eV": 4.41, "neighbours_there_Å": "Si 2.42, N 2.43, N 2.51, N 2.55, Si 2.77", "guest_moves_Å": 3.3, "film's_largest_move_Å": 1.1}], "film's_bonds_changed_at_the_end": {"broken": {"Si–N": 1}, "made": {"Si–N": 1}}, "lasting_change_in_the_film_eV": 0.0}}, "cell 4": {"search": "3 paths that a learned potential proposed, 317 pulls (41 of them drawing together atoms of the film that had lost a bond) and 10 bands met 63 sites and 20 converged saddles, in 10,673 force calls, of which the last 7,342 gained little or nothing.", "r²SCAN": {"lowest_site": {"film's_bonds_changed": {"broken": {"Si–N": 1}, "made": {"Si–N": 1}}, "neighbours_Å": "N 2.41, Si 3.01", "guest's_Bader_charge_e": 0.65, "cell's_moment_μB": 0, "film's_strain_energy_eV": 0.55, "atoms_within_3.6_Å_of_the_guest_xyz": "N 1.04 -0.78 2.03; N 1.23 1.76 -1.79; N -0.47 2.20 1.76; N 2.13 -1.88 -0.27; N -2.71 0.86 0.61; Si 1.46 -2.19 1.27; Si -1.79 2.32 0.66; N -1.22 2.80 -0.85; N -0.25 -2.66 -1.74; Si 1.39 -2.34 -1.77; N 2.77 1.75 0.47; Si -0.32 2.38 -2.29; N -2.17 -0.94 -2.48; N 0.07 -3.28 1.04; Si 2.20 0.53 -2.60; N 1.57 -1.09 -2.90; Si -0.97 -3.36 -0.35; N -2.47 -2.50 -0.18; Si 2.00 2.86 -0.63; Si -0.74 1.32 3.25"}, "highest_top": {"distance_from_the_lowest_site_Å": 8.6, "film's_bonds_changed_since_then": {"broken": {"Si–N": 3}, "made": {"Si–N": 4}}, "neighbours_Å": "N 2.04, N 2.23, N 2.29, N 2.45, Si 2.77", "guest's_Bader_charge_e": 1.12, "cell's_moment_μB": 0, "lowest_empty_level": {"over_the_film's_valence_edge_eV": 1.05, "share_on_the_guest": 0.26}, "film's_strain_energy_eV": 6.42, "atoms_within_3.6_Å_of_the_guest_xyz": "N 0.44 -1.95 -0.41; N -0.34 1.67 -1.44; N -2.27 -0.27 -0.12; N 1.17 1.91 1.01; Si 1.60 -2.03 0.73; Si -2.06 1.24 -1.25; Si -2.00 -0.19 1.92; N 2.63 -0.59 0.68; Si 0.37 2.85 -0.27; Si 0.29 1.44 2.49; N -0.89 -1.64 2.43; Si 2.76 1.17 0.94; Si -0.14 -2.94 -1.64; Si 0.48 1.33 -3.07; N 1.35 0.23 3.25; Si -2.96 -1.72 -0.96; N 2.13 1.13 -2.63; N -0.41 -0.02 -3.56"}, "hops": [{"top_eV": 3.33, "neighbours_at_the_top_Å": "N 2.33, N 2.40, N 2.48, Si 2.91", "next_site_eV": 0.67, "neighbours_there_Å": "N 2.68, N 2.75, N 2.76, Si 3.01", "guest_moves_Å": 4.3, "film's_largest_move_Å": 0.3}, {"top_eV": 0.89, "top_is": "the highest point of a pull or a band, as no saddle converged", "neighbours_at_the_top_Å": "N 2.61, Si 3.01, Si 3.05", "next_site_eV": 0.72, "neighbours_there_Å": "N 2.59, Si 3.03, Si 3.07", "guest_moves_Å": 0.4, "film's_largest_move_Å": 1.0}, {"top_eV": 6.86, "neighbours_at_the_top_Å": "N 2.40, N 2.45, Si 2.52, N 2.56, N 2.60", "next_site_eV": 6.62, "neighbours_there_Å": "N 2.23, Si 2.36, N 2.40", "guest_moves_Å": 2.6, "film's_largest_move_Å": 1.6, "lesser_sites_passed": 2}, {"top_eV": 6.79, "neighbours_at_the_top_Å": "N 2.26, Si 2.37, N 2.46, N 2.53, Si 2.99", "next_site_eV": 5.75, "neighbours_there_Å": "N 2.13, N 2.32, Si 2.53, N 2.62, N 2.74, Si 2.85", "guest_moves_Å": 2.0, "film's_largest_move_Å": 0.6}, {"top_eV": 6.91, "neighbours_at_the_top_Å": "N 2.04, N 2.23, N 2.29, N 2.45, Si 2.77", "next_site_eV": 5.78, "neighbours_there_Å": "N 2.10, N 2.14, N 2.42, N 2.65, Si 3.02", "guest_moves_Å": 3.2, "film's_largest_move_Å": 1.5, "lesser_sites_passed": 1}], "film's_bonds_changed_at_the_end": {"broken": {"Si–N": 4}, "made": {"Si–N": 5, "Si–Si": 1}}, "lasting_change_in_the_film_eV": 0.02}}}, "doubts": ["Some of these results are doubtful; see the notes after them."], "notes_on_the_results": {"doubts": ["At the lowest site in cell 1, the guest binds to or undoes a flaw of the cell's own (N with 2 bonds, N with 4 bonds, Si with 5 bonds), which may hold some of the charge, and may be rarer in a real film.", "In cell 1 the guest leaves the film damaged, so a lower way probably exists, which may be a collective one.", "In cell 2 the guest leaves the film damaged, so a lower way probably exists, which may be a collective one.", "At the lowest site in cell 3, the guest binds to or undoes a flaw of the cell's own (N with 2 bonds), which may hold some of the charge, and may be rarer in a real film.", "In cell 3 the guest leaves the film damaged, so a lower way probably exists, which may be a collective one.", "At the lowest site in cell 4, the guest binds to or undoes a flaw of the cell's own (N with 2 bonds), which may hold some of the charge, and may be rarer in a real film."]}, "run_times": ["further relaxations at one charge, in r²SCAN at the searches' cutoff, in our DFT code, 4 runs (113 atoms): 345 to 946 s each on 8 vCPUs (AMD EPYC, Intel Xeon).", "a stretch of the search for hops, in r²SCAN at the searches' cutoff, in our DFT code, 10 runs (113 atoms): 2,835 to 7,430 s each on 16 vCPUs (AMD EPYC, AMD EPYC 9755, Intel Xeon, Intel Xeon 6975P-C).", "searches for saddles and their ends with a learned potential, and not DFT, 8 runs (113 atoms): 232 to 436 s each on one shared H100.", "saddles from proposed paths, in r²SCAN at the searches' cutoff, in our DFT code, 4 runs (113 atoms): 856 to 1,996 s each on 8 vCPUs (AMD EPYC, AMD EPYC 9755, Intel Xeon).", "bands that could complete a lower chain, in r²SCAN at the searches' cutoff, in our DFT code, 2 runs (113 atoms): 31 to 46 s each on one H100.", "single points in r²SCAN, with the search for lower states, in our DFT code, 16 runs (112 to 113 atoms): 32 to 794 s each on 8 vCPUs (AMD EPYC, Intel Xeon).", "single points in r²SCAN, then r²SCAN+rVV10, then PBEsol, with the search for lower states, in our DFT code, 11 runs (113 atoms): 58 to 366 s each on 8 vCPUs (AMD EPYC, Intel Xeon).", "single points in HSE06, then DD-PBE0, with the search for lower states, in our DFT code, 11 runs (113 atoms): 84 to 426 s each on 16 vCPUs (AMD EPYC, Intel Xeon).", "relaxations of the film with the guest taken out, in r²SCAN at the searches' cutoff, in our DFT code, 4 runs (112 atoms): 92 to 234 s each on 4 vCPUs (AMD EPYC)."]}